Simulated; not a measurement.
{"formula": "YTaRu2", "space_group": "P4/mmm", "property": "Mössbauer parameters", "of": {"nucleus": "99Ru"}, "method": {"name": "r²SCAN", "program": "dft", "known_error": "In our tests its isomer shifts missed 11 measured ones by 0.06 mm/s on average, of a range of 1.9."}, "notes": ["The parameters are for atoms at rest. Velocities are for the γ ray of 89.4 keV. The coupling is eQVzz, for the excited level's tabulated quadrupole moment Q of +231 mb (Stone, IAEA, INDC(NDS)-0833, 2021).", "The isomer shift is against Ru metal, from the density at the nucleus by a straight line that is fitted to the measured shifts of 11 sites. Four of those are complex ions, which we calculated in salts of our own choice. We haven't compared this nucleus's calculated couplings with measured ones.", "Spin–orbit coupling is left out, which can move the gradients at and beside Ta. In our tests it moved some heavy elements' by next to nothing, and Bi's in Bi₂Se₃ by over half."], "values": {"sites": {"Ru": {"isomer_shift_mm_per_s": -0.07, "quadrupole_coupling_mm_per_s": 0.24, "Vzz_1e21_V_per_m2": 3.1, "asymmetry": 0, "Vzz_axis": "along c (towards a neighbouring Ru)"}}}, "structure": {"cell": {"a": 3.218, "c": 6.79}, "sites": [["Y", "1a", 0, 0, 0], ["Ta", "1b", 0, 0, 0.5], ["Ru", "2h", 0.5, 0.5, 0.2815]], "relaxed_in": "r²SCAN", "starting_structure": "a calculated one from the Open Quantum Materials Database"}, "ground_state": {"method": "r²SCAN", "program": "dft", "energy_above_hull_meV_per_atom": 0, "magnetic_order": "none"}, "notes_on_the_results": {"notes": ["By Löwdin's projections, Ru's d orbitals hold 7.42 electrons, and dxy + dx²−y² − (dxz + dyz)/2 − dz² is −0.03, with z along the axis of Vzz. These counts move charge from anions to cations, so they compare only between sites with like neighbours, and to about 0.03 electron. A positive imbalance makes Vzz more positive, but uneven p orbitals, which aren't counted, often outweigh it."]}, "run_times": {"this_property": ["r²SCAN single point with electric field gradients (4 atoms, 14,256 k-points): 15 s on 16 vCPUs (AMD EPYC).", "r²SCAN single point with electric field gradients (4 atoms, 5,408 k-points): 24 s on 4 vCPUs (AMD EPYC).", "r²SCAN single point (4 atoms, 3,072 k-points): 19 s on 4 vCPUs (AMD EPYC).", "Together these used 6.9 vCPU-minutes."]}}